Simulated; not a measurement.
{"formula": "Cs3RbAg2Sb2", "space_group": "Pm", "property": "effective masses", "method": {"name": "r²SCAN+rVV10 without spin–orbit coupling or phonons, as the bare bands' conductivity masses, averaged over each edge's carriers at 300 K", "program": "The DFT code and BoltzTraP2 26.3.1", "known_error": "In our tests against HSE06 with spin–orbit coupling, r²SCAN's mean masses were 8% off for the electrons of 12 semiconductors and 13% off for the holes of nine, which were mostly too light."}, "notes": ["A carrier's mass is the harmonic mean over directions.", "The distance to the next band is the least at one k-point, among the states within 0.1 eV of the edge.", "Coordinates of k are in the reciprocal axes of the conventional cell.", "The remaining notes are on the crystal's structure and ground state.", "The gap in r²SCAN+rVV10 is typically 20 to 30% too narrow, by our tests."], "caution": "Some of these results are doubtful; see the notes after them.", "structure": {"cell": {"a": 6.819, "b": 6.637, "c": 7.369, "beta": 106.95}, "sites": [["Cs", "1a", 0, 0, 0], ["Cs", "1a", 0.3551, 0, 0.6737], ["Cs", "1b", 0.0725, 0.5, 0.347], ["Rb", "1b", 0.725, 0.5, 0.6713], ["Ag", "2c", 0.5347, 0.2467, 0.1782], ["Sb", "1a", 0.7811, 0, 0.4342], ["Sb", "1b", 0.3042, 0.5, 0.9175]], "relaxed_in": "r²SCAN+rVV10", "starting_structure": "a calculated one from the Open Quantum Materials Database"}, "values": {"electron_mass_mₑ": 0.47, "electron_masses_by_direction_mₑ": {"along b": 0.33, "at 7° from a": 0.51, "at 7° from the normal to the ab plane": 0.71}, "electron_density_of_states_mass_mₑ": 0.55, "effective_density_of_conduction_states_at_300_K_per_cm3": 1e+19, "conduction_bottom_at": "zone-boundary point k = (0, 0, 0.5)", "distance_to_the_next_conduction_band_eV": 0.31, "hole_mass_mₑ": 2.7, "hole_masses_by_direction_mₑ": {"at 16° from [10−1]": 1.9, "at 11° from [101]": 2.7, "along b": 4.3}, "hole_density_of_states_mass_mₑ": 2.9, "effective_density_of_valence_states_at_300_K_per_cm3": 1.2e+20, "valence_top_at": "Γ", "distance_to_the_next_valence_band_eV": 0.2}, "ground_state": {"method": "r²SCAN+rVV10", "program": "dft", "energy_above_hull_meV_per_atom": 4, "magnetic_order": "none"}, "notes_on_the_results": {"notes": ["HSE06 puts the conduction bottom at Γ, so the electrons' masses may differ from these."]}, "run_times": {"this_property": ["r²SCAN+rVV10 single point with band energies, 6 runs (8 atoms, 30 k-points): from 11 s (bands at 149 k-points) to 32 s (bands at 320 k-points) on 16 vCPUs, summing to 2.0 min.", "BoltzTraP2, band interpolation and Boltzmann transport (8 atoms, 6 bands, 710 irreducible k-points): 28 s on 4 vCPUs (AMD EPYC).", "Together these used 35 vCPU-minutes."]}}